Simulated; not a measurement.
{"property": "migration barrier, by several methods", "host": "InGaZnO4", "host_structure": "ordered crystalline", "defect": "interstitial Ca", "charge": 2, "unpaired_electrons": 0, "definition": "The highest point of the lowest path that was found on which the guest can travel without end in at least one direction, counted from the defect's lowest form (a form is a relaxed local minimum), at a fixed charge and spin. As for diffusion in equilibrium, the path needn't pass through that form, though a guest that starts there has to get out of it first. The guest may take a host atom's site while that atom stays beside it (within 3.3 Å for the lowest form, unless the path has a lower one, and about 4.6 Å on the way, or 0.3 Å more in the larger cell). It leaves out the energy to form the defect, and any trapping at others. That path is r²SCAN's, for travel along [0 1 0]. Only this charge was tried. It needn't be the stable one at a given Fermi level.", "in_every_method": "The structures are r²SCAN's, in fixed supercells on the host's r²SCAN lattice, and the other methods' values are at those. A method shares the doubts of those that it builds on. There is no zero-point, thermal or spin–orbit term, and the two functionals have no added dispersion term. The values are for supercells with no spin polarisation, and a state with opposite moments on two parts of the defect can be lower. A charged cell has a uniform background, and no correction, which would nearly cancel in a barrier.", "check_against_measurements": "The only measured barriers of interstitials in oxides were of H, Li and He in TiO₂, SnO₂ and In₂O₃. The methods agreed far better with each other than with those. The search can miss a lower form or path, which no later method would mend, and a measured barrier can include trapping or be along a harder direction.", "methods": [{"method": "r²SCAN", "program": "dft", "how": "Plane-wave PAW DFT, on the host's r²SCAN lattice, with the supercell fixed and all atoms free. Forms were relaxed from many starts and joined by climbing-image elastic bands, in r²SCAN at 420 eV, in 84 sites with one mean-value k-point. The search then went on from its low forms and hops in 252 sites with one mean-value k-point. In all it took 181 relaxations and 128 bands in r²SCAN. r²SCAN's barrier is from single points on the deciding structures, at 520 eV with 2×2×2 k-points. Those runs were made earlier, and aren't among the times below.", "known_error": "It missed 5 measured barriers in oxides by 0.42 eV on average (at worst 1.16 too low).", "barrier_eV": 1.5}, {"method": "HSE06", "program": "dft", "how": "r²SCAN's value, plus the change from r²SCAN to HSE06 in self-consistent single points, in 84 sites at 520 eV with one mean-value k-point.", "known_error": "It missed 5 measured barriers in oxides by 0.44 eV on average (at worst 1.17 too low).", "barrier_eV": 1.44}, {"method": "RPA+ on r²SCAN's orbitals", "program": "dft", "how": "r²SCAN's value, plus the change from r²SCAN to exact exchange with random-phase correlation and a local short-range correction, evaluated once on r²SCAN's orbitals. That is for the whole cell of 84 sites at 500 eV, without the cores' correlation, at the one k-point (½, ½, 0).", "known_error": "It missed 5 measured barriers in oxides by 0.47 eV on average (at worst 1.16 too low). Another k-point moved its change by up to 0.24 eV in a test with a small gap, and by 0.03 or less in four others.", "barrier_eV": 1.45, "each_run_with_its_scf": ["20.4 minutes on 32 vCPUs, with 23 GiB", "20.5 minutes on 32 vCPUs, with 23 GiB"]}, {"method": "RPA+ on HSE06's orbitals", "program": "dft", "how": "HSE06's value, plus the change from HSE06 to exact exchange with random-phase correlation and a local short-range correction, evaluated once on HSE06's orbitals. That is for the whole cell of 84 sites at 500 eV, without the cores' correlation, at the one k-point (½, ½, 0).", "known_error": "It missed 5 measured barriers in oxides by 0.47 eV on average (at worst 1.16 too low). Other k-points moved its change by up to 0.05 eV in five hops in Si and Ge.", "barrier_eV": 1.43, "each_run_with_its_scf": ["27.2 minutes on 32 vCPUs, with 36 GiB", "30.9 minutes on 32 vCPUs, with 36 GiB"]}, {"method": "CCSD(T) embedded in RPA+", "program": "dft", "how": "The value in RPA+ on HSE06's orbitals, plus the change when coupled cluster with singles, doubles and perturbative triples replaces it for 74 electrons on and around 1 Ca, 1 Zn and 7 O, in the same cell and at the same k-point. It keeps about 8 to 11 virtual natural orbitals for each occupied one, with an MP2 correction for more. The rest of the crystal stays in RPA+.", "known_error": "It missed 5 measured barriers in oxides by 0.46 eV on average (at worst 1.13 too low). A larger region or more virtual orbitals moved it by up to 0.03 eV in five simple closed-shell hops.", "barrier_eV": 1.45, "each_run_with_its_scf_and_rpa": ["91.4 minutes on 32 vCPUs, with 40 GiB", "84.0 minutes on 32 vCPUs, with 40 GiB"]}], "warnings_in_those_runs": {"correlation_precision": "With these settings, the correlated method runs partly below double precision."}, "structures": {"about": "r²SCAN's places in the smaller cell, in Å, of the atoms near the change, at the minimum and then at the saddle, where like atoms are paired by nearness. The saddle needn't lie beside the minimum, so the arrows needn't show a single hop, and an atom's periodic image may be nearer to the guest than the place that is shown. A star marks CCSD(T)'s region.", "unit_cell_ang": [[5.758, 0.0, 0.0], [0.0, 3.296, 0.0], [-2.003, 0.0, 8.598]], "supercell_ang": [[3.755, 0.0, 8.598], [-5.758, 9.887, 0.0], [-5.758, -9.887, 0.0]], "atoms": ["Ca* 0.00 0.00 0.00 → -1.10 1.75 -1.69", "Zn* -1.12 2.05 -1.58 → 0.03 -0.03 0.14", "O* 0.07 3.48 -1.87 → 0.10 3.54 -1.87", "O* -3.00 1.74 -1.76 → -3.24 1.75 -1.68", "O* -1.14 1.89 0.34 → -1.11 1.75 0.42", "O* -1.15 -1.74 0.45 → -1.06 -1.59 0.44", "O* 2.15 0.13 0.36 → 2.00 0.11 0.34", "O* -0.13 0.35 -2.22 → 0.10 -0.03 -1.87", "O* -0.20 0.11 2.30 → -0.15 0.10 2.32", "In -0.86 1.59 -4.00 → -0.86 1.75 -4.29", "Zn 0.07 3.55 0.20 → 0.03 3.54 0.14", "Ga -3.04 1.76 0.28 → -3.09 1.75 0.30", "O -1.93 3.38 -3.99 → -1.97 3.43 -4.00", "Zn 1.80 -0.02 2.45 → 1.78 -0.06 2.47", "O -2.09 -0.06 -4.14 → -1.97 0.08 -4.00", "Ga -1.08 -1.59 2.59 → -1.05 -1.58 2.59", "Zn -0.01 -3.25 0.02 → -0.01 -3.20 0.02", "Ga -1.05 1.76 2.66 → -1.06 1.75 2.59", "Ga 2.93 -1.60 0.08 → 2.89 -1.58 0.07"]}, "run_times": ["r²SCAN single point, in the DFT code, 2 runs (85 atoms): 12 s each on 16 vCPUs (AMD EPYC).", "HSE06 single point, in the DFT code, 2 runs (85 atoms): 43 to 50 s each on 16 vCPUs (AMD EPYC).", "RPA+ single point on r²SCAN's orbitals, in the DFT code, 2 runs (85 atoms): 1,228 to 1,231 s each on 32 vCPUs (AMD EPYC).", "RPA+ single point on HSE06's orbitals, in the DFT code, 2 runs (85 atoms): 1,634 to 1,855 s each on 32 vCPUs (AMD EPYC).", "CCSD(T) within RPA+ single point on HSE06's orbitals, in the DFT code, 2 runs (85 atoms): 5,040 to 5,485 s each on 32 vCPUs (AMD EPYC)."]}